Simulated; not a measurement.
{"formula": "La2CuZn3Ga4", "space_group": "P-4m2", "property": "plasma frequency and Fermi velocity", "method": {"name": "r²SCAN", "program": "The DFT code and BoltzTraP2 26.3.1", "known_error": "In our tests on 28 metals, its plasma frequencies missed the measured ones by 13% in the median and were mostly too high, most of all in the magnets Fe and FeSn, at 1.7 and 2.6 times the measured."}, "notes": ["BoltzTraP2 interpolated the bands from 276 irreducible k-points. The sums over the Fermi surface are at 300 K, without spin–orbit coupling. The plasma frequency is Drude's, unscreened. All electrons are taken to have one mean free path λ, which isn't calculated. Correlations that make electrons heavier are left out."], "structure": {"cell": {"a": 4.292, "c": 10.424}, "sites": [["La", "2g", 0, 0.5, 0.2444], ["Cu", "1a", 0, 0, 0], ["Zn", "1b", 0.5, 0.5, 0], ["Zn", "2g", 0, 0.5, 0.6365], ["Ga", "1c", 0.5, 0.5, 0.5], ["Ga", "1d", 0, 0, 0.5], ["Ga", "2g", 0, 0.5, 0.8758]], "relaxed_in": "r²SCAN", "starting_structure": "a calculated one from the Alexandria database"}, "values": {"plasma_frequency_eV": 4.82, "rms_fermi_velocity_1e5_m_per_s": 7.13, "resistivity_times_mean_free_path_1e-16_ohm_m2": 15.6, "lowest_plasma_frequency_eV": 4.1, "highest_plasma_frequency_eV": 5.14, "resistivity_times_mean_free_path_along_best_axis_1e-16_ohm_m2": 13.5, "resistivity_times_mean_free_path_along_worst_axis_1e-16_ohm_m2": 22.3}, "ground_state": {"method": "r²SCAN", "program": "dft", "energy_above_hull_meV_per_atom": 22, "magnetic_order": "none"}, "notes_on_the_results": {"notes": ["The plasma frequency is 5.14 eV in the ab plane and 4.10 along c, with a root mean square of 4.82. On their own k-mesh, these sums have 0.34 states per eV and atom at the Fermi level.", "The resistivity times λ is 13.5 × 10⁻¹⁶ Ω m² in the ab plane and 22.3 along c, with a harmonic mean of 15.6."]}, "run_times": {"this_property": ["r²SCAN single point with band energies (10 atoms, 256 k-points, bands at 50 k-points): 25 s on 4 vCPUs (AMD EPYC).", "r²SCAN single point with band energies, 4 runs (10 atoms, 256 k-points): from 13 s (bands at 115 k-points) to 27 s (bands at 320 k-points) on 16 vCPUs (AMD EPYC), summing to 81 s.", "BoltzTraP2, band interpolation and Boltzmann transport, 3 runs (10 atoms, 5 bands): from 4 s (115 irreducible k-points) to 6 s (276 irreducible k-points) on 4 vCPUs (AMD EPYC), summing to 15 s.", "Together these used 24 vCPU-minutes."]}}